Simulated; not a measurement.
{"formula": "C11H14BrKN4O2Pt", "space_group": "C2/m", "property": "spin–orbit splittings at the band edges", "method": {"name": "r²SCAN with spin–orbit coupling", "program": "dft", "known_error": "In our tests on 11 semiconductors with no atom heavier than tellurium, r²SCAN's split-off energies were typically 5% under the measured ones (in Carrier and Wei, arXiv:cond-mat/0403409), while its gaps are usually too narrow, and its spin splittings have had only one test against measurement (Sakano et al., arXiv:1205.3005)."}, "notes": ["The bands, and so the gap, were made self-consistent with spin–orbit coupling, with no atom moved.", "The crystal has an inversion, which with time reversal keeps every level twofold, so no band's spins are split.", "Coordinates of k are in the reciprocal axes of the conventional cell.", "The remaining notes are on the crystal's structure and ground state.", "In our tests on compounds of Rh, Ir, Pd, Pt or Au with oxygen or a halogen, the gap in r²SCAN+rVV10 was typically 30 to 50% narrower than HSE06's, which may itself be too wide."], "values": {"r²SCAN_gap_without_the_coupling_eV": 2.99, "r²SCAN_gap_with_the_coupling_eV": 2.89, "valence_top_at": "zone-boundary point k = (0, 0, 0.5)", "conduction_bottom_at": "near k = (0.5, 0, −0.5)", "valence_spin_splitting_meV": 0, "valence_spin_splitting_coefficient_α_eV_Å": 0, "conduction_spin_splitting_meV": 0, "conduction_spin_splitting_coefficient_α_eV_Å": 0}, "structure": {"cell": {"a": 10.271, "b": 17.853, "c": 8.005, "beta": 101.63}, "sites": [["K", "4i", 0.0079, 0, 0.2972], ["Pt", "4i", 0.3159, 0, 0.6512], ["C", "4i", 0.345, 0, 0.217], ["C", "8j", 0.0388, 0.3124, 0.8152], ["C", "8j", 0.0539, 0.4245, 0.2632], ["C", "8j", 0.138, 0.3638, 0.8409], ["C", "8j", 0.2061, 0.151, 0.5506], ["C", "8j", 0.2116, 0.3193, 0.2826], ["O", "8j", 0.1704, 0.0759, 0.5561], ["N", "8j", 0.0776, 0.3506, 0.2477], ["N", "8j", 0.0791, 0.4325, 0.7945], ["H", "4i", 0.2585, 0, 0.112], ["H", "4i", 0.3127, 0, 0.3403], ["H", "8j", 0.0393, 0.253, 0.8414], ["H", "8j", 0.1154, 0.1855, 0.5212], ["H", "8j", 0.2016, 0.2585, 0.2869], ["H", "8j", 0.2441, 0.3588, 0.8873], ["H", "8j", 0.2373, 0.3387, 0.5508], ["H", "8j", 0.2391, 0.1661, 0.8222], ["Br", "4g", 0, 0.1234, 0]], "relaxed_in": "r²SCAN+rVV10", "starting_structure": "a measured one from the Crystallography Open Database"}, "ground_state": {"method": "r²SCAN+rVV10", "program": "dft", "energy_above_hull_meV_per_atom": 220, "magnetic_order": "none"}, "notes_on_the_results": {"notes": ["Without the coupling, neither edge is a threefold level that lies clear of the other bands, so no split-off energy is given."]}, "run_times": {"this_property": ["r²SCAN single point, 2 runs (68 atoms): 10 s (16 k-points) and 23 s (75 k-points) on 16 vCPUs (AMD EPYC).", "r²SCAN single point with band energies, 3 runs (68 atoms, 16 k-points): from 14 s (bands at 20 k-points) to 26 s (bands at 45 k-points) on 16 vCPUs (AMD EPYC), summing to 61 s.", "r²SCAN+SOC single point with band energies (68 atoms, 16 k-points, with a search for the band edges over many further k-points): 43 s on 16 vCPUs (AMD EPYC).", "Together these used 37 vCPU-minutes."]}}